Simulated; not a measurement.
{"formula": "Gd4Po3S4", "space_group": "C2/m", "property": "Mössbauer parameters", "of": {"nucleus": "155Gd"}, "method": {"name": "r²SCAN+rVV10", "program": "dft", "known_error": "In our tests its isomer shifts missed 17 measured ones by 0.02 mm/s on average, of a range of 0.7."}, "notes": ["The parameters are for atoms at rest. Velocities are for the γ ray of 86.5 keV. The coupling is eQVzz, for the ground level's tabulated quadrupole moment Q of +1270 mb (Stone, IAEA, INDC(NDS)-0833, 2021).", "The isomer shift is against a source in SmPd₃, from the density at the nucleus by a straight line that is fitted to the measured shifts of 17 sites. Thirteen of those sites are in closely related silicides, and none is in an oxide. In our tests on three metals, Vzz was 0.4 to 1.6 times the measured one.", "Spin–orbit coupling is left out, which can move the gradients at and beside Gd and Po. In our tests it moved some heavy elements' by next to nothing, and Bi's in Bi₂Se₃ by over half.", "The gradients are those of the magnetic state, whose order, uneven filling of the orbitals or slight distortion can give a site a gradient or an asymmetry that the structure's symmetry forbids.", "The remaining notes are on the crystal's structure and ground state.", "Nearly all the compounds of Po from which the hull is built are copies of like elements' compounds, so a missing competing phase is likelier than usual.", "Without spin–orbit coupling, the gap in r²SCAN+rVV10 of a compound of Pb, Bi or Po can be far wider than the real one, as it is in PbTe and Bi₂Te₃.", "With spin–orbit coupling a gap in r²SCAN+rVV10 is usually too narrow, so it needn't be nearer the real one than the gap without.", "r²SCAN+rVV10 can choose the wrong magnetic order, or give one to a crystal that really has none."], "caution": "The crystal's structure or ground state is in some doubt; see the notes after the results.", "structure": {"cell": {"a": 6.798, "b": 14.157, "c": 6.778, "beta": 101.98}, "sites": [["Gd", "8j", 0.2376, 0.3379, 0.7435], ["Po", "2a", 0, 0, 0], ["Po", "4i", 0.3591, 0, 0.643], ["S", "4g", 0, 0.2786, 0], ["S", "4h", 0, 0.2136, 0.5]], "relaxed_in": "r²SCAN+rVV10", "starting_structure": "a guess, made by putting other elements into another crystal's structure, with its cell estimated from like compounds, by learned potentials and a fit to DFT's volumes"}, "values": {"sites": {"Gd": {"isomer_shift_mm_per_s": 0.54, "quadrupole_coupling_mm_per_s": 3.01, "Vzz_1e21_V_per_m2": 6.84, "asymmetry": 0.58, "Vzz_axis": "at 66° to its shortest bond (to S)"}}}, "ground_state": {"method": "r²SCAN+rVV10", "program": "dft", "energy_above_hull_meV_per_atom": 0, "magnetic_order": "antiferromagnetic"}, "notes_on_the_results": {"notes": ["No hyperfine field is given, since in our tests at Eu and Gd its contact part was 3 to 8 times the whole measured field.", "The remaining notes are on the crystal's structure and ground state.", "In rougher runs, whose k-points may differ, another magnetic order lies only 1.3 meV per Gd above the one that is given, and has a gap in r²SCAN+rVV10 that is about 0.6 eV narrower."]}, "run_times": {"this_property": ["r²SCAN+rVV10 single point with electric field gradients (11 atoms, 135 k-points, spin-polarised): 71 s on 16 vCPUs (Intel Xeon)."]}}